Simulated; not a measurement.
{"formula": "MgSiO3", "space_group": "Pnma", "property": "point defect", "of": {"defect": "Li on Mg's site"}, "method": {"name": "DD-RSH-CAM supercell at one k-point, with the atoms held where r²SCAN left them after a search in PBEsol, and corrected for its size", "program": "VASP 6.6.1, with our DFT code for the band gap and the permittivities, and pydefect 0.10.1 for the correction", "known_error": "Four deep acceptors' levels were 0.4 to 1.2 eV deeper than measured."}, "notes": ["Charges from +1 to −1 were calculated, in a supercell of 80 atoms whose images lie 9.5 Å apart. There, at one mean-value k-point, away from Γ, VASP relaxed ten defect structures with PBEsol, and then, with r²SCAN, the best at each charge that the defect held. A relaxation stops, often at its first step in the second functional, once it is predicted to gain under 4 meV more in the first or 8 meV in the second, and that gain is counted. One that runs out of steps may have up to 50 meV left. The size correction (after Kumagai and Oba) uses a static permittivity of 13 to 24 by axis.", "This Li has no valence electron left to give once the defect's charge is −1, so at +1 the further holes are on the host's atoms. Only the nearest neighbours are listed, so longer bonds may be left out.", "The remaining notes are on the crystal's structure and ground state.", "The measured crystal that matches it was made under high pressure, and may be only metastable at normal pressure.", "A real form can lie above another if it is made at high pressure or temperature. DFT can also misrank two forms, as r²SCAN puts rutile above anatase, and hcp Co above bcc.", "The gap in r²SCAN is typically 20 to 30% too narrow, by our tests."], "caution": "Some of these results are doubtful; see the notes after them.", "values": {"host_band_gap_eV": 9.87, "stable_charges": [1, 0, -1], "further_charges_may_be_stable": true, "transition_levels": [{"charges": "+1/0", "above_valence_band_eV": 1.56, "below_conduction_band_eV": 8.31}, {"charges": "0/-1", "above_valence_band_eV": 2.17, "below_conduction_band_eV": 7.71}]}, "structure": {"cell": {"a": 4.933, "b": 6.899, "c": 4.774}, "sites": [["Mg", "4c", 0.0576, 0.25, 0.4849], ["Si", "4a", 0, 0, 0], ["O", "4c", 0.466, 0.25, 0.6034], ["O", "8d", 0.2015, 0.5534, 0.6965]], "relaxed_in": "r²SCAN", "starting_structure": "a measured one from the Crystallography Open Database"}, "ground_state": {"method": "r²SCAN", "program": "our DFT code", "energy_above_hull_meV_per_atom": 201, "magnetic_order": "none"}, "notes_on_the_results": {"notes": ["VASP then ran DD-RSH-CAM on three of the defect's structures and on the perfect cell, with the atoms held. Those are the states that were stable in r²SCAN or might become so, and the hybrid hasn't tested any other charge. The valence-band top is the perfect cell's highest level, moved by r²SCAN's step from its k-point to the true top, and the gap of 9.9 eV is DD-RSH-CAM's by our DFT code. DD-RSH-CAM's share of exact exchange falls from 100% at short range to 31% at long range, which is the inverse of the crystal's electronic permittivity, and is half way between at 0.3 Å.", "As the Fermi level rises through the gap, the defect's charge goes from +1 to 0, then −1. (+1/0) lies 1.56 eV above the valence-band top and 8.31 eV below the conduction-band bottom. (0/−1) lies 2.17 eV above the valence-band top and 7.71 eV below the conduction-band bottom.", "Counting from the valence-band top, the study from r²SCAN's energies, in HSE06's gap of 7.9 eV, has (0/−1) at 1.47 eV. That puts (0/−1) 6.47 eV below HSE06's conduction-band bottom. That study's energy at a charge of 0 isn't plain r²SCAN's, whose self-interaction tends to spread a carrier. The trapped hole's energy is taken from its orbital, as calculated in the same structure without that carrier.", "At a charge of −1, it has 8 O at 1.97 to 2.49 Å, where Mg had 8 O at 2.02 to 2.43 Å. At a charge of 0, with one unpaired electron and 81% of the atoms' spin on one O, it has 5 O at 1.92 to 2.56 Å, where Mg had 8 O at 2.02 to 2.43 Å (of which 3 O are now 2.48 Å away), and lies 0.3 Å off the site. At a charge of +1, it has 8 O at 1.89 to 2.55 Å, where Mg had 8 O at 2.02 to 2.43 Å, and lies 0.3 Å off the site, and one O atom has moved 0.9 Å off its site, and two O have formed a bond of 1.55 Å.", "At a charge of +1, DD-RSH-CAM leaves a force of 2.0 eV/Å, net of any in the perfect cell, on an atom, so that state might gain up to some tenths of an eV by relaxing. With self-interaction taken out, the study in r²SCAN traps a hole 1.47 eV from the valence-band top, at a charge of 0. Methods can differ by half an eV or more on such a carrier, even on one structure.", "No starting structure put a second hole into the first one's distortion, so a state with two may lie lower than any here, which would deepen its level or add one.", "In the study in r²SCAN, the last hole at a charge of +1 is bound hardly more deeply, if at all, than one that traps itself in the perfect crystal, which gains 0.83 eV with its self-interaction avoided. So it may belong or pass to the host, and that charge may not be stable. In our tests on nine oxides of Zn, Cd or main-group metals, DD-RSH-CAM's gap was always wider than the measured one, by 0.7 eV on average. So this gap may be too wide, and levels may lie nearer one edge or both than is given.", "The remaining notes are on the crystal's structure and ground state.", "The crystal lies 201 meV per atom above another structure of this formula, a measured one (COD 1548551) in space group P2_1/c."]}, "run_times": {"this_property": ["Our DFT code, r²SCAN DFPT permittivity and Born charges with their ground state (20 atoms, 72 k-points, further k-points of its own for the field's response): 10 s on 16 vCPUs (AMD EPYC).", "Our DFT code, RPA@r²SCAN dielectric matrix at one q-point with its ground state (20 atoms, 4 k-points, 678 empty bands, 150 eV screening cutoff): 20 s on 16 vCPUs (Intel Xeon).", "Our DFT code, DD-RSH-CAM single point (20 atoms, 32 k-points): 41 s on 16 vCPUs (Intel Xeon).", "Our DFT code, DD-RSH-CAM's screened stand-in single point with band energies (20 atoms, 32 k-points, bands at 1 k-point): 49 s on 16 vCPUs (Intel Xeon).", "Our DFT code, r²SCAN single point (20 atoms, 72 k-points): 11 s on 4 vCPUs (Intel Xeon).", "Our DFT code, HSE06 single point with band energies (20 atoms, 32 k-points, bands at 1 k-point): 34 s on 16 vCPUs (Intel Xeon).", "Our DFT code, r²SCAN single point with band energies (20 atoms, 108 k-points, bands at 4 k-points): 12 s on 4 vCPUs (Intel Xeon).", "Our DFT code, r²SCAN DFPT Γ-point phonons, permittivity and Born charges with their ground state (20 atoms, 72 k-points, further k-points of its own for the field's response): 28 s on 16 vCPUs (AMD EPYC).", "pydefect, finite-size charge corrections, 21 runs: 2 s each on 4 vCPUs, summing to 42 s.", "Its runs, timed or not, include those on the perfect crystal, and the semilocal search for the defect's structures."]}}